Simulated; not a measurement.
{"formula": "Ba2Sr", "space_group": "I4/mmm", "property": "Bader charges", "method": {"name": "r²SCAN, with Bader's analysis of the density", "program": "our DFT code", "known_error": "In our tests on over 100 crystals, our DFT code's and VASP's mean charges of an element differed by 0.01 e in the median, and by about 0.3 e at most, in perchlorates, where our DFT code's match a calculation with all the electrons."}, "notes": ["A Bader charge is not an oxidation state: in a salt it's usually smaller, and in an alloy it also counts how the atoms share the space.", "Our own script averages the atoms' charges, and gives any maximum of the density on a bond between two like atoms of a non-metal or metalloid to those atoms."], "caution": "Some of these results are doubtful; see the notes after them.", "values": {"mean_charges_e": null}, "structure": {"cell": {"a": 5.009, "c": 15.309}, "sites": [["Ba", "4e", 0, 0, 0.3381], ["Sr", "2a", 0, 0, 0]], "relaxed_in": "r²SCAN", "starting_structure": "a calculated one from the Alexandria database"}, "ground_state": {"method": "r²SCAN", "program": "our DFT code", "energy_above_hull_meV_per_atom": 1, "magnetic_order": "ferromagnetic"}, "notes_on_the_results": {"notes": ["A run for this analysis departs from the ground state's: the energy differs by over 25 meV per atom. So one of the two isn't converged, or they are in different states. For that reason its figures, which follow, don't count as the crystal's values.", "Bader charges, in e, as each element's mean: Ba +0.28 and Sr −0.56.", "The atoms' regions have mean volumes, in Å³, of: Ba 58.9 and Sr 74.2.", "The remaining notes are on the crystal's structure and ground state.", "The crystal's relaxation moved far from the starting structure.", "DFT often gives a metal weak moments that the real one lacks, so this one's may not be real."]}, "run_times": {"this_property": ["Our DFT code, r²SCAN single point with Bader charges (3 atoms, 1,125 k-points, spin-polarised): 26 s on 4 vCPUs (AMD EPYC)."]}}